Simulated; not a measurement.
{"formula": "C9H12OS5", "space_group": "P-1", "property": "refractive index and optical absorption", "method": {"name": "r²SCAN+rVV10 by independent particles, moved to HSE06's gap, without excitons, local fields, phonons or spin–orbit coupling", "program": "dft", "known_error": "In our tests on three crystals of molecules or rare-gas atoms the refractive index was 6 to 9% too high, partly because their relaxed cells are denser than the measured ones."}, "notes": ["Local fields, which are strong in a molecule or a molecular ion, would lower the index most along its bonds, and can halve the birefringence, though they hardly changed a carbonate's.", "The onsets rest on HSE06's gap, which is too narrow in such crystals, and leave out excitons, which lower a real edge and so take back much of that error, or reverse it. In our two tests, that gap lay 0.3 and 0.4 eV above the measured edge of absorption.", "Coordinates of k are in the reciprocal axes of the conventional cell.", "The remaining notes are on the crystal's structure and ground state.", "In a crystal of molecules, the gap in r²SCAN+rVV10 was typically 35 to 45% narrower than by G₀W₀ in our tests."], "structure": {"cell": {"a": 8.248, "b": 8.619, "c": 9.791, "alpha": 98.38, "beta": 106.61, "gamma": 113.12}, "sites": [["C", "2i", 0.017, 0.3284, 0.1303], ["C", "2i", 0.1125, 0.9875, 0.3073], ["C", "2i", 0.1806, 0.7677, 0.871], ["C", "2i", 0.2136, 0.8801, 0.3457], ["C", "2i", 0.2248, 0.3266, 0.8599], ["C", "2i", 0.2218, 0.3064, 0.0103], ["C", "2i", 0.3308, 0.6878, 0.4917], ["C", "2i", 0.341, 0.8608, 0.2925], ["C", "2i", 0.4072, 0.9381, 0.1802], ["H", "2i", 0.051, 0.4645, 0.1274], ["H", "2i", 0.1194, 0.335, 0.2349], ["H", "2i", 0.1229, 0.0235, 0.2069], ["H", "2i", 0.1487, 0.4007, 0.8211], ["H", "2i", 0.1731, 0.1082, 0.3992], ["H", "2i", 0.188, 0.7006, 0.7707], ["H", "2i", 0.2133, 0.9032, 0.8696], ["H", "2i", 0.2853, 0.2212, 0.0447], ["H", "2i", 0.3074, 0.4374, 0.092], ["H", "2i", 0.3349, 1.0133, 0.1387], ["H", "2i", 0.3719, 0.4018, 0.8703], ["H", "2i", 0.4403, 0.9725, 0.7689], ["O", "2i", 0.0318, 0.2359, 0.006], ["S", "2i", 0.1358, 0.1246, 0.7143], ["S", "2i", 0.1671, 0.7692, 0.4763], ["S", "2i", 0.3747, 0.7737, 0.0204], ["S", "2i", 0.3699, 0.5762, 0.6104], ["S", "2i", 0.4442, 0.7354, 0.3683]], "relaxed_in": "r²SCAN+rVV10", "starting_structure": "a measured one from the Crystallography Open Database"}, "values": {"refractive_index_at_long_wavelengths": 1.95, "electronic_permittivity": 3.8, "refractive_index_at_589_nm": 2.04, "refractive_index_at_589_nm_by_polarisation": {"at 57° from b": 1.8, "at 23° from a": 2.05, "at 41° from b": 2.26}, "birefringence_at_long_wavelengths": 0.33, "birefringence_at_589_nm": 0.462, "abbe_number": 10, "onset_of_direct_absorption_at_1_per_μm_eV": 3.01, "onset_above_band_gap_eV": 0.05, "onset_of_direct_absorption_at_10_per_μm_eV": 3.25, "direct_absorption_at_589_nm_per_μm": 0, "efficiency_of_an_ideal_solar_cell_0.5_μm_thick_by_direct_absorption_percent": 4.4}, "ground_state": {"method": "r²SCAN+rVV10", "program": "dft", "energy_above_hull_meV_per_atom": 168, "magnetic_order": "none"}, "notes_on_the_results": {"notes": ["Every transition is moved up by 0.64 eV, which makes the least direct gap 2.96 eV, as in HSE06. That is also its band gap.", "The transition across r²SCAN+rVV10's least direct gap, at the zone-boundary point k = (0.5, −0.5, 0), is forbidden or nearly so: its Kane energy 2|p|²/m is under 0.01 eV. The first transition at that point whose mean Kane energy is 1 eV or more lies 0.30 eV higher.", "Some polarisation reaches 1 per μm at 2.99 eV, and at 3.36 eV all of them do, a spread of 0.37 eV. The first polarisation lies at 38° from a and the last at 56° from c, 89° apart.", "Up to 10 eV, the mean ε₂, smoothed by 0.1 eV, has peaks of 3.9 at 3.4 eV, 2.0 at 4.6 eV, 1.7 at 5.4 eV and 2.9 at 6.7 eV.", "Sunlight (AM1.5G) offers 2.1 mA/cm² above the band gap of 2.96 eV, of which a film 500 nm thick on a mirror, with no reflection at its front, absorbs 1.8. With only the radiative loss of a perfect absorber with that gap, a film's efficiency would be 4.4%.", "The remaining notes are on the crystal's structure and ground state.", "Its volume ends 6% smaller than in the measured structure from which it began. The calculation leaves out thermal and zero-point expansion."]}, "run_times": {"this_property": ["HSE06 single point with band energies (54 atoms, 3×3×3 k-mesh, bands at 7 k-points): 30 s on 32 vCPUs (AMD EPYC).", "r²SCAN+rVV10 single point with independent-particle optics (54 atoms, 36 k-points, 221 bands, k·p interpolation between the k-points): 29 s on 16 vCPUs (AMD EPYC).", "r²SCAN+rVV10 single point with independent-particle optics (54 atoms, 36 k-points, 1 k-point for the optics, 72 empty bands): 32 s on 16 vCPUs (AMD EPYC).", "Together these used 32 vCPU-minutes."]}}